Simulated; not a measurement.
{"formula": "K3Tb2DyO6", "space_group": "C2/m", "property": "effective masses", "method": {"name": "r²SCAN without spin–orbit coupling or phonons, as the bare bands' conductivity masses, averaged over each edge's carriers at 300 K", "program": "Our DFT code and BoltzTraP2 26.3.1", "known_error": "We have no test with 4f electrons in the core, and in our tests against HSE06 with spin–orbit coupling, r²SCAN's mean masses were 8% off for the electrons of 12 semiconductors and 13% off for the holes of nine, which were mostly too light."}, "notes": ["A carrier's mass is the harmonic mean over directions.", "The distance to the next band is the least at one k-point, among the states within 0.1 eV of the edge.", "Real 4f levels, which are left out, can lie within the gap, and then take the place of a band edge.", "Coordinates of k are in the reciprocal axes of the conventional cell.", "The remaining notes are on the crystal's structure and ground state.", "Tb and Dy are calculated as trivalent, with their 4f electrons held in the core, so those moments and levels are left out. Their PAW files are pslibrary's, regenerated with an added f projector that was set by agreement with VASP.", "Tb's filled 4f level can really lie above the anions' bands, and narrow the gap greatly.", "The gap in r²SCAN is usually too narrow, unless a real 4f level lies inside it."], "structure": {"cell": {"a": 6.009, "b": 10.407, "c": 6.515, "beta": 107.9}, "sites": [["K", "2a", 0, 0, 0], ["K", "4g", 0, 0.3336, 0], ["Tb", "4h", 0, 0.1667, 0.5], ["Dy", "2d", 0, 0.5, 0.5], ["O", "4i", 0.2306, 0, 0.6869], ["O", "8j", 0.2282, 0.3341, 0.6869]], "relaxed_in": "r²SCAN", "starting_structure": "a calculated one from the Alexandria database"}, "values": {"electron_mass_mₑ": 0.67, "electron_density_of_states_mass_mₑ": 1.5, "effective_density_of_conduction_states_at_300_K_per_cm3": 4.6e+19, "conduction_bottom_at": "zone-boundary point k = (0, 1, 0)", "distance_to_the_next_conduction_band_eV": 0.74, "hole_mass_mₑ": 2.2, "hole_masses_by_direction_mₑ": {"along a": 1.6, "along b": 1.6, "normal to the ab plane": 7.2}, "hole_density_of_states_mass_mₑ": 4.2, "effective_density_of_valence_states_at_300_K_per_cm3": 2.1e+20, "valence_top_at": "Γ", "distance_to_the_next_valence_band_eV": 0.0}, "ground_state": {"method": "r²SCAN", "program": "our DFT code", "energy_above_hull_meV_per_atom": 0, "magnetic_order_without_4f_moments": "none"}, "notes_on_the_results": {"notes": ["Two bands meet at the valence top, to within 5 meV."]}, "run_times": {"this_property": ["Our DFT code, r²SCAN single point with band energies, 5 runs (12 atoms, 48 k-points): from 9 s (bands at 88 k-points) to 25 s (bands at 320 k-points) on 16 vCPUs (Intel Xeon), summing to 72 s.", "BoltzTraP2, band interpolation and Boltzmann transport (12 atoms, 8 bands, 584 irreducible k-points): 9 s on 4 vCPUs (AMD EPYC).", "Together these used 20 vCPU-minutes."]}}